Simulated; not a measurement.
{"formula": "Ba2CoTeO6", "space_group": "C2/m", "property": "Bader charges", "method": {"name": "r²SCAN+U (U = 2.3 eV on Co), with Bader's analysis of the density", "program": "our DFT code", "known_error": "In our tests on over 100 crystals, our DFT code's and VASP's mean charges of an element differed by 0.01 e in the median, and by about 0.3 e at most, in perchlorates, where our DFT code's match a calculation with all the electrons."}, "notes": ["Sites are numbered by element in the order of the structure's list, and are given only where an element's atoms differ by 0.05 e or more.", "A Bader charge is not an oxidation state: in a salt it's usually smaller, and in an alloy it also counts how the atoms share the space.", "Our own script averages the atoms' charges, and gives any maximum of the density on a bond between two like atoms of a non-metal or metalloid to those atoms.", "The values leave out spin–orbit coupling.", "The remaining notes are on the crystal's structure and ground state.", "In our tests on oxides, the gap in r²SCAN with a U missed measured ones by 0.5 eV on average, and was about as often too wide as too narrow.", "r²SCAN+U can choose the wrong magnetic order, or give one to a crystal that really has none.", "With a U, an order of the d orbitals can distort a crystal far more than it really does."], "structure": {"cell": {"a": 10.09, "b": 5.801, "c": 14.312, "beta": 90.14}, "sites": [["Ba", "4i", 0.0008, 0, 0.7508], ["Ba", "4i", 0.3303, 0, 0.3998], ["Ba", "4i", 0.3334, 0, 0.0887], ["Co", "2a", 0, 0, 0], ["Co", "4i", 0.3359, 0, 0.6487], ["Te", "2c", 0, 0, 0.5], ["Te", "4i", 0.3334, 0, 0.8403], ["O", "4i", 0.1601, 0, 0.5738], ["O", "4i", 0.1739, 0, 0.9141], ["O", "4i", 0.4857, 0, 0.7577], ["O", "8j", 0.073, 0.2343, 0.4195], ["O", "8j", 0.0884, 0.2611, 0.084], ["O", "8j", 0.2416, 0.2716, 0.2445]], "relaxed_in": "r²SCAN+U (U = 2.3 eV on Co)", "starting_structure": "a calculated one from the Open Quantum Materials Database"}, "values": {"mean_charges_e": {"Ba": 1.62, "Co": 1.42, "Te": 3.38, "O": -1.34}, "charges_of_unlike_sites_e": {"Co1": 1.48, "Co2": 1.4, "Te1": 3.42, "Te2": 3.35}, "mean_basin_volumes_Å3": {"Ba": 22.1, "Co": 9.1, "Te": 8.3, "O": 13.0}}, "ground_state": {"method": "r²SCAN+U", "program": "our DFT code", "energy_above_hull_meV_per_atom": 0, "magnetic_order": "antiferromagnetic"}, "notes_on_the_results": {"notes": ["The remaining notes are on the crystal's structure and ground state.", "The crystal's relaxation began in space group P-3m1 with 30 atoms in the primitive cell, and didn't keep that symmetry."]}, "run_times": {"this_property": ["Our DFT code, r²SCAN+U single point with Bader charges (60 atoms, 60 k-points, spin-polarised): 4.2 min on 16 vCPUs (AMD EPYC)."]}}